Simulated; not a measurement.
{"formula": "Fr2TlBr4", "space_group": "I4/mmm", "property": "relaxed structure and formation energy", "method": {"name": "r²SCAN+rVV10", "program": "our DFT code", "known_error": "On compounds with a large volume per atom in our tests, it missed measured formation enthalpies by 0.06 eV per atom and volumes by 1.7% on average."}, "notes": ["A learned potential took the relaxation's first steps, and DFT finished it. No distortion of lower symmetry was looked for, except any that an order of spins or orbitals brings, so the crystal may be unstable against one.", "The values with spin–orbit coupling rest on a further run, with no atom moved. All the others leave it out. In our tests on six compounds, our DFT code and VASP differed by 0.01 eV per atom on average in the coupling's effect on the formation energy.", "The hull is built from a list of measured and predicted phases of these elements, in the same method. Most of those were relaxed by a learned potential and then loosely by DFT, which in a few left the potential's cell as it was.", "The states at the Fermi level are averaged over about 0.1 eV.", "A label such as Br1 counts that element's sites, in the structure's order.", "The formation energy is relative to bcc Fr (a calculated form, as the solid has never been made), hcp Tl and solid Br₂.", "Our list of phases has no other structure of this formula, so none was compared.", "Nearly all the compounds of Fr from which the hull is built are copies of like elements' compounds, so a missing competing phase is likelier than usual.", "Francium has no stable isotope, so this crystal is radioactive."], "values": {"formation_energy_eV_per_atom": -1.452, "energy_above_hull_meV_per_atom": 31, "band_gap_eV": 0.0, "states_at_fermi_level_per_eV_per_atom": 0.13, "unenhanced_sommerfeld_coefficient_mJ_per_K2_per_mol_of_atoms": 0.3, "density_g_per_cm3": 5.46, "volume_Å3_per_atom": 42.18, "magnetic_order": "none", "formation_energy_with_spin_orbit_eV_per_atom": -1.435, "band_gap_with_spin_orbit_eV": 0.0, "states_at_fermi_level_with_spin_orbit_per_eV_per_atom": 0.13, "dimensions_of_bonding": 3, "is_polar": false, "nearest_neighbours_Å": {"Tl–Br": 2.83, "Fr–Br": 3.62}, "neighbours": {"Fr": "9 Br (1 at 3.62, 4 at 3.86 and 4 at 4.02 Å)", "Tl": "6 Br (4 at 2.83 and 2 at 2.99 Å) [TlBr₆ octahedron]", "Br1": "2 Tl at 2.83 Å (180° apart) and 4 Fr at 3.86 Å", "Br2": "1 Tl at 2.99 Å and 5 Fr (1 at 3.62 and 4 at 4.02 Å)"}, "lowest_mixture_of_other_formulas": [{"formula": "Fr3Tl2Br9", "space_group": "R-3c", "share_of_atoms": 0.5, "formation_energy_eV_per_atom": -1.268, "structure_is_by_analogy": true}, {"formula": "FrBr", "space_group": "Pm-3m", "share_of_atoms": 0.357, "formation_energy_eV_per_atom": -1.992, "structure_is_by_analogy": true}, {"formula": "TlBr", "space_group": "Pm-3m", "share_of_atoms": 0.143, "formation_energy_eV_per_atom": -0.954, "structure_is_from": "the Materials Project"}], "energy_above_that_mixture_meV_per_atom": 31}, "structure": {"cell": {"a": 5.656, "c": 18.461}, "sites": [["Fr", "4e", 0, 0, 0.358], ["Tl", "2a", 0, 0, 0], ["Br", "4c", 0, 0.5, 0], ["Br", "4e", 0, 0, 0.1621]], "relaxed_in": "r²SCAN+rVV10", "before_relaxation": {"source": "a guess, made by putting other elements into another crystal's structure, with its cell estimated from like compounds, by learned potentials and a fit to DFT's volumes", "space_group": "I4/mmm", "cell": {"a": 5.78, "c": 18.555}, "sites": [["Fr", "4e", 0, 0, 0.3589], ["Tl", "2a", 0, 0, 0], ["Br", "4c", 0, 0.5, 0], ["Br", "4e", 0, 0, 0.1635]]}}, "notes_on_the_results": {"notes": ["Through its 6 Br, Tl shares corners with 4 Tl (Tl–Br–Tl 180°). That count leaves out Fr.", "The relaxed crystal is itself among the listed phases, one built by analogy with a form of Cs₂TlBr₄.", "No moments survive from a start with parallel spins."]}, "run_times": {"relaxation_and_ground_state": ["The learned potential PET-MAD, first guess at the structure, which DFT may not use (7 atoms): 11 s on 4 vCPUs (Intel Xeon).", "Our DFT code, r²SCAN+rVV10 single point, 3 runs (7 atoms): from 9 s (75 k-points, light settings) to 43 s (32 k-points, spin-polarised) on 4 vCPUs, summing to 76 s.", "Our DFT code, r²SCAN+rVV10 relaxation, 2 runs (7 atoms): 43 s (147 k-points, 7 steps) and 60 s (392 k-points, 6 steps) on 16 vCPUs (Intel Xeon).", "Our DFT code, r²SCAN+rVV10 single point with band energies (7 atoms, 147 k-points, bands at 87 k-points): 11 s on 16 vCPUs (Intel Xeon).", "Our DFT code, r²SCAN+rVV10 single point with density of states (7 atoms, 75 k-points, 600-point k-mesh for the density of states): 18 s on 4 vCPUs (AMD EPYC).", "Our DFT code, r²SCAN+rVV10+SOC single point with density of states (7 atoms, 75 k-points, 600-point k-mesh for the density of states): 47 s on 16 vCPUs (Intel Xeon).", "Together these used 50 vCPU-minutes."]}}